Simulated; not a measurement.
{"series": "Wet etching by water, with 2 further water molecules: Si(GeH₃)–GeH₃, with H or OH on the centre", "what_changes": "the number of OH groups on the centre", "about": "These values are gathered from the members' own records, and the series may have further members that aren't given here. A pair of members is compared in the methods that have both. The methods disagree on it if two put it in opposite orders, each by more than any stated margin, and it's otherwise too close to tell if one is within that margin. Signs are counted likewise. A percentage is null where the mean size is within the margin. Agreement between methods doesn't show that they're right.", "quantities": [{"quantity": "the free-energy barrier at 25 °C, in kJ/mol, as the largest rise from the separate reactants, their complex or an intermediate", "methods_and_checks": ["Each cluster is a free molecule, whose name gives the bond that breaks after a dash, or as atoms 1 and 2 of its SMILES, and one step's rate isn't a film's etch rate. The functionals' values are def2-TZVPD single points by PySCF 2.15.1, in SMD water unless another continuum is named, on B3LYP-D4's structures, which a learned potential proposed, and with B3LYP-D4's vibrations. Any CCSD(T) is Psi4 1.11's DLPNO, with MP2's correction to the basis limit and ωB97M-V's solvation. The separate reactants are the cluster alone, and the etchant with its waters, each at 1 mol/L but for water, which is pure. Every method's barrier is along the path whose top is the lowest found by ωB97M-V, though it may start from a minimum beside that path, and every method's highest free energy is on that same path, which needn't be the lowest by the other methods. These calculations missed their check against measurements. ωB97M-V's barriers are 13 kJ/mol (17%) off on average for molecules in water, and order 49 of 53 clearly different pairs rightly, but its differences are about as far off as the measured ones are large. Against films' etch rates it's 27 kJ/mol (30%) off for Si, Ge and their compounds, and 44 (54%) too low for metals' oxides. It orders only 24 of 35 clear pairs of films rightly, and wrongly makes nitride faster than silica in dilute HF, and Ge slower than Si in H₂O₂."], "members": [{"member": "SiH₂(GeH₃)–GeH₃", "note": "Direct. Its record lists a doubt.", "ωB97M-V": 126.7, "PBE0-D3(BJ)": 132.9, "r²SCAN-D4": 125.9, "LC-ωPBE-D3(BJ)": 147.0, "ωB97M-V in C-PCM": 146.1}, {"member": "Si(GeH₃)(OH)₂–GeH₃", "note": "Associative.", "ωB97M-V": 79.5, "PBE0-D3(BJ)": 73.8, "r²SCAN-D4": 65.9, "LC-ωPBE-D3(BJ)": 90.9, "ωB97M-V in C-PCM": 84.6}], "agreement": {"margin": 4.0, "all methods": {"on_each_member's_sign": {"agree": 2, "disagree": 0}, "on_each_pair's_order": {"agree": 1, "disagree": 0}}, "PBE0-D3(BJ) against ωB97M-V": {"on_each_member's_sign": {"agree": 2, "disagree": 0}, "on_each_pair's_order": {"agree": 1, "disagree": 0}, "mean_difference": 0.25, "mean_absolute_difference_as_percent_of_the_mean_size": 5.8, "mean_absolute_difference_in_changes_between_members_as_percent_of_their_mean_size": 25.2}, "r²SCAN-D4 against ωB97M-V": {"on_each_member's_sign": {"agree": 2, "disagree": 0}, "on_each_pair's_order": {"agree": 1, "disagree": 0}, "mean_difference": -7.2, "mean_absolute_difference_as_percent_of_the_mean_size": 7.0, "mean_absolute_difference_in_changes_between_members_as_percent_of_their_mean_size": 27.1}, "LC-ωPBE-D3(BJ) against ωB97M-V": {"on_each_member's_sign": {"agree": 2, "disagree": 0}, "on_each_pair's_order": {"agree": 1, "disagree": 0}, "mean_difference": 15.9, "mean_absolute_difference_as_percent_of_the_mean_size": 15.4, "mean_absolute_difference_in_changes_between_members_as_percent_of_their_mean_size": 18.9}, "ωB97M-V in C-PCM against ωB97M-V": {"on_each_member's_sign": {"agree": 2, "disagree": 0}, "on_each_pair's_order": {"agree": 1, "disagree": 0}, "mean_difference": 12.2, "mean_absolute_difference_as_percent_of_the_mean_size": 11.9, "mean_absolute_difference_in_changes_between_members_as_percent_of_their_mean_size": 30.3}}}, {"quantity": "the path's highest free energy above the separate reactants at 25 °C, in kJ/mol", "methods_and_checks": ["Each cluster is a free molecule, whose name gives the bond that breaks after a dash, or as atoms 1 and 2 of its SMILES, and one step's rate isn't a film's etch rate. The functionals' values are def2-TZVPD single points by PySCF 2.15.1, in SMD water unless another continuum is named, on B3LYP-D4's structures, which a learned potential proposed, and with B3LYP-D4's vibrations. Any CCSD(T) is Psi4 1.11's DLPNO, with MP2's correction to the basis limit and ωB97M-V's solvation. The separate reactants are the cluster alone, and the etchant with its waters, each at 1 mol/L but for water, which is pure. Every method's barrier is along the path whose top is the lowest found by ωB97M-V, though it may start from a minimum beside that path, and every method's highest free energy is on that same path, which needn't be the lowest by the other methods. These calculations missed their check against measurements. ωB97M-V's barriers are 13 kJ/mol (17%) off on average for molecules in water, and order 49 of 53 clearly different pairs rightly, but its differences are about as far off as the measured ones are large. Against films' etch rates it's 27 kJ/mol (30%) off for Si, Ge and their compounds, and 44 (54%) too low for metals' oxides. It orders only 24 of 35 clear pairs of films rightly, and wrongly makes nitride faster than silica in dilute HF, and Ge slower than Si in H₂O₂."], "members": [{"member": "SiH₂(GeH₃)–GeH₃", "ωB97M-V": 126.7, "PBE0-D3(BJ)": 132.9, "r²SCAN-D4": 125.9, "LC-ωPBE-D3(BJ)": 147.0, "ωB97M-V in C-PCM": 146.1}, {"member": "Si(GeH₃)(OH)₂–GeH₃", "ωB97M-V": 79.5, "PBE0-D3(BJ)": 73.8, "r²SCAN-D4": 65.9, "LC-ωPBE-D3(BJ)": 90.9, "ωB97M-V in C-PCM": 84.6}], "agreement": {"margin": 4.0, "all methods": {"on_each_member's_sign": {"agree": 2, "disagree": 0}, "on_each_pair's_order": {"agree": 1, "disagree": 0}}, "PBE0-D3(BJ) against ωB97M-V": {"on_each_member's_sign": {"agree": 2, "disagree": 0}, "on_each_pair's_order": {"agree": 1, "disagree": 0}, "mean_difference": 0.25, "mean_absolute_difference_as_percent_of_the_mean_size": 5.8, "mean_absolute_difference_in_changes_between_members_as_percent_of_their_mean_size": 25.2}, "r²SCAN-D4 against ωB97M-V": {"on_each_member's_sign": {"agree": 2, "disagree": 0}, "on_each_pair's_order": {"agree": 1, "disagree": 0}, "mean_difference": -7.2, "mean_absolute_difference_as_percent_of_the_mean_size": 7.0, "mean_absolute_difference_in_changes_between_members_as_percent_of_their_mean_size": 27.1}, "LC-ωPBE-D3(BJ) against ωB97M-V": {"on_each_member's_sign": {"agree": 2, "disagree": 0}, "on_each_pair's_order": {"agree": 1, "disagree": 0}, "mean_difference": 15.9, "mean_absolute_difference_as_percent_of_the_mean_size": 15.4, "mean_absolute_difference_in_changes_between_members_as_percent_of_their_mean_size": 18.9}, "ωB97M-V in C-PCM against ωB97M-V": {"on_each_member's_sign": {"agree": 2, "disagree": 0}, "on_each_pair's_order": {"agree": 1, "disagree": 0}, "mean_difference": 12.2, "mean_absolute_difference_as_percent_of_the_mean_size": 11.9, "mean_absolute_difference_in_changes_between_members_as_percent_of_their_mean_size": 30.3}}}, {"quantity": "the free energy of the whole reaction with the neutral reagent, between separate molecules with no explicit water at 25 °C, in kJ/mol", "methods_and_checks": ["Each cluster is a free molecule, whose name gives the bond that breaks after a dash, or as atoms 1 and 2 of its SMILES, and one step's rate isn't a film's etch rate. The functionals' values are def2-TZVPD single points by PySCF 2.15.1, in SMD water unless another continuum is named, on B3LYP-D4's structures, which a learned potential proposed, and with B3LYP-D4's vibrations. Any CCSD(T) is Psi4 1.11's DLPNO, with MP2's correction to the basis limit and ωB97M-V's solvation. The separate reactants are the cluster alone, and the etchant with its waters, each at 1 mol/L but for water, which is pure.", "Against eight measured equilibria, ωB97M-V's net reactions are 28 kJ/mol (109%) too favourable for the four in which HF replaces a borate's OH, and 6 (47%) off on average for the rest."], "members": [{"member": "SiH₂(GeH₃)–GeH₃", "ωB97M-V": -59.7, "PBE0-D3(BJ)": -43.1, "r²SCAN-D4": -55.2, "LC-ωPBE-D3(BJ)": -50.8, "CCSD(T)": -54.7, "ωB97M-V in C-PCM": -63.8}, {"member": "Si(GeH₃)(OH)₂–GeH₃", "ωB97M-V": -110.1, "PBE0-D3(BJ)": -94.5, "r²SCAN-D4": -108.8, "LC-ωPBE-D3(BJ)": -100.9, "CCSD(T)": -106.2, "ωB97M-V in C-PCM": -114.1}], "agreement": {"margin": 4.0, "all methods": {"on_each_member's_sign": {"agree": 2, "disagree": 0}, "on_each_pair's_order": {"agree": 1, "disagree": 0}}, "PBE0-D3(BJ) against ωB97M-V": {"on_each_member's_sign": {"agree": 2, "disagree": 0}, "on_each_pair's_order": {"agree": 1, "disagree": 0}, "mean_difference": 16.1, "mean_absolute_difference_as_percent_of_the_mean_size": 19.0, "mean_absolute_difference_in_changes_between_members_as_percent_of_their_mean_size": 2.0}, "r²SCAN-D4 against ωB97M-V": {"on_each_member's_sign": {"agree": 2, "disagree": 0}, "on_each_pair's_order": {"agree": 1, "disagree": 0}, "mean_difference": 2.9, "mean_absolute_difference_as_percent_of_the_mean_size": 3.4, "mean_absolute_difference_in_changes_between_members_as_percent_of_their_mean_size": 6.3}, "LC-ωPBE-D3(BJ) against ωB97M-V": {"on_each_member's_sign": {"agree": 2, "disagree": 0}, "on_each_pair's_order": {"agree": 1, "disagree": 0}, "mean_difference": 9.05, "mean_absolute_difference_as_percent_of_the_mean_size": 10.7, "mean_absolute_difference_in_changes_between_members_as_percent_of_their_mean_size": 0.6}, "CCSD(T) against ωB97M-V": {"on_each_member's_sign": {"agree": 2, "disagree": 0}, "on_each_pair's_order": {"agree": 1, "disagree": 0}, "mean_difference": 4.45, "mean_absolute_difference_as_percent_of_the_mean_size": 5.2, "mean_absolute_difference_in_changes_between_members_as_percent_of_their_mean_size": 2.2}, "ωB97M-V in C-PCM against ωB97M-V": {"on_each_member's_sign": {"agree": 2, "disagree": 0}, "on_each_pair's_order": {"agree": 1, "disagree": 0}, "mean_difference": -4.05, "mean_absolute_difference_as_percent_of_the_mean_size": 4.8, "mean_absolute_difference_in_changes_between_members_as_percent_of_their_mean_size": 0.2}}}]}